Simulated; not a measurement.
{"formula": "TlAcFe2O6", "space_group": "Imm2", "property": "refractive index and optical absorption", "method": {"name": "r²SCAN+U by independent particles, moved to HSE06's gap, without excitons, local fields, phonons or spin–orbit coupling", "program": "dft", "known_error": "We have no test on magnets, and in our tests on 54 other crystals with direct gaps over 1.2 eV, it missed the refractive index measured below the gap by 3% on average."}, "notes": ["In a magnet one shift for all transitions is crude, and those within an ion's own shell, which colour many such crystals, are missing. If p, d or f levels of Tl form a band edge, spin–orbit coupling mixes them, which can brighten a weak or forbidden transition, though not one that parity forbids, and can shrink the spread between polarisations.", "The onsets share the error of HSE06's gap. In our tests on 44 magnetic insulators of 3d metals, HSE06 missed the measured gap, mostly an edge of absorption, by 0.7 eV on average, and was usually too wide.", "The remaining notes are on the crystal's structure and ground state.", "In our tests on oxides, the gap in r²SCAN with a U missed measured ones by 0.5 eV on average, and was about as often too wide as too narrow.", "r²SCAN+U can choose the wrong magnetic order, or give one to a crystal that really has none."], "values": {"refractive_index_at_long_wavelengths": 2.42, "electronic_permittivity": 5.85, "refractive_index_at_589_nm": 2.63, "refractive_index_at_589_nm_by_polarisation": {"along a": 2.59, "along b": 2.62, "along c": 2.68}, "birefringence_at_long_wavelengths": 0.09, "birefringence_at_589_nm": 0.089, "abbe_number": null, "onset_of_direct_absorption_at_1_per_μm_eV": 2.45, "onset_above_band_gap_eV": 0.73, "onset_of_direct_absorption_at_10_per_μm_eV": 2.76, "direct_absorption_at_589_nm_per_μm": 0, "efficiency_of_an_ideal_solar_cell_0.5_μm_thick_by_direct_absorption_percent": 9.7}, "structure": {"cell": {"a": 5.652, "b": 7.842, "c": 5.506}, "sites": [["Tl", "2a", 0, 0, 0], ["Fe", "4d", 0, 0.2549, 0.4755], ["Ac", "2b", 0, 0.5, 0.9711], ["O", "2a", 0, 0, 0.6022], ["O", "2b", 0, 0.5, 0.4093], ["O", "8e", 0.2322, 0.1996, 0.2067]], "relaxed_in": "r²SCAN+U (U = 2.5 eV on Fe)", "starting_structure": "a calculated one from the Alexandria database"}, "ground_state": {"method": "r²SCAN+U", "program": "dft", "energy_above_hull_meV_per_atom": 45, "magnetic_order": "antiferromagnetic"}, "notes_on_the_results": {"notes": ["Every transition is moved up by 0.90 eV, which makes the least direct gap 2.25 eV, as in HSE06. The band gap in HSE06 is 1.72 eV, and without phonons nothing is absorbed between the two.", "The transition across r²SCAN+U's least direct gap, at Γ, is weak: its Kane energy 2|p|²/m is 0.02 eV, as a mean over polarisations (0.07 along a, 0.00 along b and 0.00 along c). The first transition at that point whose mean Kane energy is 1 eV or more lies 0.27 eV higher.", "Some polarisation reaches 1 per μm at 2.35 eV, and at 2.55 eV all of them do, a spread of 0.20 eV. By axis, it is first reached at 2.35 eV along a, 2.55 eV along b and 2.47 eV along c.", "Up to 9 eV, the mean ε₂, smoothed by 0.1 eV, has peaks of 9.3 at 5.2 eV and 1.6 at 7.7 eV.", "The mean index rises by 0.3477 from 656 to 486 nm, for an Abbe number of 4.7, which doesn't count, since the crystal absorbs at or near those wavelengths.", "Sunlight (AM1.5G) offers 22.0 mA/cm² above the band gap of 1.72 eV, of which a film 500 nm thick on a mirror, with no reflection at its front, absorbs 7.6 by direct transitions. With only the radiative loss of a perfect absorber with that gap, a film's efficiency would be 9.7%. With so indirect a gap a real film also absorbs with a phonon's help, as silicon does, and could be far more efficient."]}, "run_times": {"this_property": ["HSE06 single point (10 atoms, 4×4×4 k-mesh, spin-polarised): 29 s on 16 vCPUs (Intel Xeon).", "r²SCAN+U single point with independent-particle optics, 2 runs (10 atoms, 300 k-points, spin-polarised): 22 s (1 k-point for the optics, 36 empty bands) and 3.8 min (51 empty bands, k·p interpolation between the k-points) on 16 vCPUs.", "Together these used 74 vCPU-minutes."]}}